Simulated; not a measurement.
{"material": "amorphous SiO₂/largely crystalline HfO₂ with an oxide layer of 50% Ag and 50% Dy", "family": "dipole layers between amorphous silica and largely crystalline hafnia", "design": {"dopant": "Ag", "codopant": "Dy", "share": 50}, "added_cations_1e14_per_cm2": {"Ag": 3.63, "Dy": 3.63}, "method": "Learned potentials made this structure. NEP89 quenched the two films, and PET-MAD relaxed them, and then, with every mass set to 25 u, melted the middle of the stack at 5000 K, held it at 3200 K for 4.5 ps, cooled it to 1400 K in 9 ps and then to 100 K, and relaxed it. r²SCAN in our DFT code at 500 eV (PAW, Γ point, dipole correction) then relaxed it for up to 12 steps, towards 0.12 eV/Å. Atoms tagged 0 stayed where the potentials put them, and those tagged 2 moved as one body. The undoped stacks' and crystalline oxides' values were calculated beforehand in our DFT code, with the same PAW files. A threshold shift is the vacuum step of a blank, which is the same stack with a layer of HfO₂, less this stack's. The learned potential is poor for open 4f shells, so it melted Y in place of Dy, and only the DFT relaxation tells the two apart. There Dy is trivalent, with its 4f electrons held in the core, so their levels are left out of the gap.", "check_against_measurements": "This method missed its check: for six elements, differences between mean shifts were 0.32 V off, where 0.25 was allowed and predicting no change gives 0.44. That supports a large change's direction, and not its size. The other quantities are unchecked. No measured shift was compared for Ag. Measured with Dy alone, in other stacks: about −0.25 V from a 1 nm cap, of which an unknown share reached the interface (Van Elshocht et al., Journal of Vacuum Science and Technology B 27, 209, 2009).", "limits": "There is no silicon channel, gate metal or fixed charge, and the layer was put at the interface by hand. The potentials have no explicit long-range electrostatics. PET-MAD's energies favour large dipoles more than r²SCAN's do, so it probably exaggerates differences between layers. The slab's free faces can set its gap. The melt's height is fixed by an assumed volume for each oxide, which the added thickness mostly repeats.", "note": "This is one small glass. Its step scatters from glass to glass by 0.6 to 1.2 V, depending on the layer, so only the mean of many is a prediction. A state's shares are as our DFT code divides it among the atoms, and another division would give other shares.", "caution": "Some of these results are doubtful; see the notes after them.", "zero_of_the_shifts": "The blank only adds HfO₂ to HfO₂, which should shift nothing, yet its vacuum step lies 0.26 ± 0.05 V from that of the stack with no layer, for an unknown cause. So the zero of these shifts is unsure by about that much, and those from the blank were mostly more negative than the measured ones.", "threshold_shift_of_all_cells_V": {"mean": -0.834, "standard_error": 0.084, "cells": 120, "mean_from_the_stack_with_no_layer": -0.566}, "r2SCAN": {"vacuum_step_hafnia_less_silica_eV": -2.252, "slab_gap_eV": 2.769, "highest_filled_state_shares": {"O": 0.49, "Si": 0.02, "Hf": 0.01, "Ag": 0.47, "Dy": 0.01}, "lowest_empty_state_shares": {"O": 0.43, "Si": 0.01, "Hf": 0.05, "Ag": 0.48, "Dy": 0.03}, "threshold_shift_V": 0.962, "largest_force_left_eV_per_angstrom": 0.097, "dopants": {"Ag": {"effective_coordination_number": 2.86, "oxygen_bond_angstrom": 2.256, "share_of_its_oxygens_on_Si": 0.55, "share_of_its_oxygens_on_Hf": 0.55}, "Dy": {"effective_coordination_number": 5.01, "oxygen_bond_angstrom": 2.235, "share_of_its_oxygens_on_Si": 0.4, "share_of_its_oxygens_on_Hf": 0.6}}, "Si_O_Si_bridges": 45, "oxygens_on_one_Si": 7, "O_O_bonds": 0}, "structure_from_the_learned_potentials": {"cell_angstrom": [10.5, 10.5, 29.0], "elements": "O O O Si O Si Si Si Si O O O Si O O Si O O Si O Si O O Si O Si O Si O Si O O O O O Si O O Si O Si O O O O O O Si O O O O O O O Si O Si Si Si Si O Si O O O O O Si O O O O Hf O Hf Hf O O O O O O O O O Hf Hf O O O Hf O Hf O O O O Hf O Hf O O O Hf O Hf Hf O O O O Hf Hf Hf O Hf Hf O Hf O O O Hf Hf Hf O O O Hf O Hf O O O O O O O O Hf O O O O O Ag Dy Dy Dy O O Dy O O Ag O Ag Ag O", "tags": "1010011110010111110000110000100011111101010100100001000111101011010101002212212212222111212111222221221121112122122111121111221212211121211112221111111111111111", "positions_angstrom": [[2.332, 4.67, 10.524], [8.64, 5.703, 7.577], [2.209, 9.765, 9.193], [5.654, 4.928, 6.767], [6.681, 10.021, 8.876], [5.338, 0.313, 8.579], [1.704, 4.227, 11.962], [3.794, 5.898, 13.512], [1.304, 4.637, 9.245], [6.353, 4.644, 8.213], [8.553, 8.902, 7.458], [1.488, 2.63, 12.206], [1.719, 0.686, 8.558], [8.183, 0.316, 12.506], [8.74, 6.039, 11.613], [9.274, 10.108, 11.53], [4.434, 9.654, 7.862], [0.219, 0.263, 11.842], [2.967, 1.622, 5.988], [2.766, 3.223, 5.678], [8.082, 9.222, 8.956], [2.188, 3.916, 8.046], [8.004, 7.778, 9.672], [1.464, 1.22, 11.431], [8.873, 7.211, 5.43], [7.969, 4.474, 8.424], [9.904, 9.843, 5.418], [2.728, 4.519, 6.631], [8.681, 3.453, 12.253], [0.227, 0.651, 5.958], [0.451, 7.987, 6.799], [4.494, 1.259, 5.495], [5.172, 1.697, 12.334], [9.024, 10.164, 9.919], [8.097, 4.369, 9.996], [3.434, 8.763, 8.786], [1.392, 1.586, 9.845], [6.523, 7.557, 11.73], [8.563, 2.838, 6.036], [2.818, 0.455, 11.833], [8.208, 5.837, 6.006], [4.647, 0.726, 9.974], [2.876, 1.287, 7.583], [4.956, 9.559, 12.101], [8.455, 3.114, 7.649], [5.592, 3.574, 5.902], [0.274, 4.912, 12.209], [9.53, 8.482, 6.245], [0.432, 0.506, 7.574], [6.58, 5.996, 5.959], [1.726, 0.815, 5.296], [2.804, 6.746, 14.52], [4.114, 5.325, 6.892], [0.811, 6.047, 8.585], [7.326, 1.817, 5.62], [8.08, 7.42, 11.25], [2.0, 8.594, 16.202], [3.27, 7.785, 15.666], [4.976, 8.044, 11.511], [1.43, 6.865, 7.333], [4.417, 0.523, 11.577], [1.761, 5.754, 6.182], [9.34, 4.539, 11.146], [10.451, 4.042, 9.911], [8.563, 4.352, 5.35], [4.121, 6.925, 12.31], [5.712, 1.647, 7.734], [4.301, 8.146, 10.029], [5.797, 2.002, 6.163], [9.067, 8.537, 11.97], [2.737, 7.598, 7.964], [9.898, 2.016, 5.654], [8.161, 3.121, 21.89], [9.635, 10.12, 23.275], [1.454, 10.217, 18.124], [9.636, 3.12, 23.275], [1.797, 8.37, 22.172], [1.701, 3.101, 18.082], [0.43, 4.868, 23.642], [2.91, 6.62, 21.887], [9.293, 2.891, 17.818], [5.631, 6.622, 21.693], [8.489, 1.372, 23.703], [3.238, 4.87, 23.701], [8.159, 6.624, 21.891], [4.343, 4.863, 19.121], [5.57, 3.172, 19.613], [2.592, 8.457, 18.293], [0.43, 8.371, 23.645], [7.548, 8.485, 16.06], [5.63, 10.121, 21.694], [5.324, 10.054, 19.567], [3.964, 1.685, 16.582], [0.026, 6.631, 19.573], [0.384, 3.12, 21.687], [5.679, 1.37, 23.65], [2.913, 3.121, 21.887], [8.49, 8.373, 23.704], [4.384, 3.119, 23.277], [4.205, 8.171, 19.638], [7.048, 1.372, 22.179], [3.237, 1.371, 23.7], [5.097, 5.397, 14.327], [9.472, 1.429, 19.896], [7.049, 4.871, 22.177], [6.58, 10.294, 17.975], [5.516, 6.59, 19.601], [0.065, 10.168, 19.602], [0.381, 10.119, 21.688], [6.702, 4.875, 20.067], [0.382, 6.621, 21.688], [8.491, 4.873, 23.702], [8.018, 8.464, 18.155], [7.046, 8.372, 22.18], [1.8, 4.869, 22.172], [1.535, 4.84, 20.027], [2.633, 4.957, 18.076], [2.78, 1.29, 18.182], [9.547, 4.844, 19.403], [4.381, 10.12, 23.278], [9.464, 8.4, 19.734], [6.516, 6.969, 17.974], [1.481, 8.411, 20.019], [8.664, 4.815, 17.4], [1.798, 1.371, 22.171], [9.635, 6.621, 23.275], [6.764, 8.48, 19.981], [5.679, 4.87, 23.647], [9.962, 5.027, 15.963], [4.382, 6.619, 23.277], [5.634, 3.12, 21.693], [8.054, 1.398, 18.436], [9.138, 10.229, 18.001], [3.83, 7.026, 17.053], [3.237, 8.37, 23.699], [1.523, 1.388, 20.032], [0.43, 1.371, 23.643], [4.268, 1.529, 19.524], [1.466, 6.629, 18.121], [6.777, 1.379, 20.068], [0.212, 3.116, 19.553], [2.909, 10.121, 21.888], [8.158, 10.122, 21.891], [5.678, 8.37, 23.652], [3.983, 9.982, 17.96], [7.032, 4.917, 16.253], [7.995, 9.477, 14.263], [6.089, 6.869, 15.839], [5.341, 0.063, 16.083], [7.126, 2.091, 12.984], [6.51, 2.816, 17.906], [3.405, 4.379, 16.398], [5.323, 3.46, 15.92], [6.396, 1.725, 15.034], [2.835, 4.655, 13.074], [9.32, 4.28, 14.115], [9.195, 6.805, 17.841], [1.48, 4.404, 15.249], [0.2, 7.209, 15.827], [4.596, 8.619, 15.212]]}, "structure_after_r2SCAN": {"cell_angstrom": [10.5, 10.5, 29.0], "elements": "O O O Si O Si Si Si Si O O O Si O O Si O O Si O Si O O Si O Si O Si O Si O O O O O Si O O Si O Si O O O O O O Si O O O O O O O Si O Si Si Si Si O Si O O O O O Si O O O O Hf O Hf Hf O O O O O O O O O Hf Hf O O O Hf O Hf O O O O Hf O Hf O O O Hf O Hf Hf O O O O Hf Hf Hf O Hf Hf O Hf O O O Hf Hf Hf O O O Hf O Hf O O O O O O O O Hf O O O O O Ag Dy Dy Dy O O Dy O O Ag O Ag Ag O", "tags": "1010011110010111110000110000100011111101010100100001000111101011010101002212212212222111212111222221221121112122122111121111221212211121211112221111111111111111", "positions_angstrom": [[2.353, 4.72, 10.52], [8.64, 5.703, 7.577], [2.227, 9.772, 9.185], [5.654, 4.928, 6.767], [6.681, 10.021, 8.876], [5.337, 0.308, 8.55], [1.71, 4.325, 11.961], [3.61, 6.241, 13.475], [1.319, 4.646, 9.244], [6.353, 4.644, 8.213], [8.553, 8.902, 7.458], [1.536, 2.72, 12.208], [1.719, 0.686, 8.558], [8.177, 0.515, 12.376], [8.733, 6.116, 11.627], [9.273, 10.197, 11.488], [4.436, 9.674, 7.795], [0.223, 0.333, 11.845], [2.967, 1.622, 5.988], [2.766, 3.223, 5.678], [8.082, 9.222, 8.956], [2.188, 3.916, 8.046], [7.98, 7.8, 9.695], [1.477, 1.294, 11.435], [8.873, 7.211, 5.43], [7.969, 4.474, 8.424], [9.904, 9.843, 5.418], [2.728, 4.519, 6.631], [8.71, 3.579, 12.287], [0.227, 0.651, 5.958], [0.451, 7.987, 6.799], [4.494, 1.259, 5.495], [5.163, 1.787, 12.262], [9.057, 10.175, 9.878], [8.118, 4.415, 9.998], [3.448, 8.786, 8.731], [1.403, 1.606, 9.841], [6.477, 7.574, 11.747], [8.563, 2.838, 6.036], [2.826, 0.519, 11.847], [8.208, 5.837, 6.006], [4.61, 0.746, 9.92], [2.876, 1.287, 7.583], [5.003, 9.65, 12.022], [8.455, 3.114, 7.649], [5.592, 3.574, 5.902], [0.281, 5.019, 12.175], [9.53, 8.482, 6.245], [0.432, 0.506, 7.574], [6.58, 5.996, 5.959], [1.726, 0.815, 5.296], [2.62, 7.176, 14.419], [4.114, 5.325, 6.892], [0.811, 6.047, 8.585], [7.326, 1.817, 5.62], [8.045, 7.487, 11.276], [1.787, 9.198, 15.987], [3.03, 8.315, 15.504], [4.974, 8.139, 11.436], [1.43, 6.865, 7.333], [4.416, 0.596, 11.523], [1.761, 5.754, 6.182], [9.36, 4.621, 11.138], [10.47, 4.059, 9.932], [8.563, 4.352, 5.35], [3.96, 7.14, 12.202], [5.712, 1.647, 7.734], [4.382, 8.2, 9.932], [5.797, 2.002, 6.163], [8.987, 8.652, 11.993], [2.737, 7.598, 7.964], [9.898, 2.016, 5.654], [7.831, 3.857, 21.729], [9.305, 10.856, 23.114], [1.176, 10.925, 17.915], [9.306, 3.856, 23.114], [1.467, 9.106, 22.01], [1.422, 3.806, 17.921], [0.1, 5.604, 23.481], [2.58, 7.356, 21.726], [9.039, 3.569, 17.66], [5.301, 7.358, 21.532], [8.159, 2.107, 23.542], [2.908, 5.606, 23.54], [7.829, 7.359, 21.73], [4.016, 5.592, 19.09], [5.271, 3.907, 19.454], [2.303, 9.162, 18.11], [0.1, 9.106, 23.484], [7.214, 9.167, 15.975], [5.3, 10.856, 21.533], [5.021, 10.783, 19.402], [3.712, 2.268, 16.314], [-0.26, 7.349, 19.403], [0.054, 3.855, 21.526], [5.348, 2.105, 23.489], [2.582, 3.856, 21.725], [8.16, 9.108, 23.542], [4.054, 3.855, 23.116], [3.893, 8.885, 19.474], [6.718, 2.107, 22.018], [2.907, 2.107, 23.539], [4.925, 5.852, 14.315], [9.162, 2.14, 19.746], [6.719, 5.607, 22.016], [6.294, 10.994, 17.837], [5.199, 7.306, 19.456], [-0.211, 10.89, 19.423], [0.051, 10.855, 21.527], [6.404, 5.599, 19.918], [0.052, 7.356, 21.527], [8.161, 5.608, 23.541], [7.727, 9.161, 18.045], [6.716, 9.107, 22.019], [1.47, 5.604, 22.01], [1.236, 5.559, 19.87], [2.375, 5.673, 17.953], [2.518, 1.998, 17.914], [9.278, 5.554, 19.222], [4.051, 10.855, 23.117], [9.166, 9.111, 19.593], [6.238, 7.655, 17.852], [1.182, 9.15, 19.842], [8.51, 5.508, 17.202], [1.468, 2.106, 22.01], [9.305, 7.356, 23.113], [6.451, 9.204, 19.839], [5.349, 5.605, 23.486], [9.852, 5.683, 15.807], [4.052, 7.354, 23.116], [5.304, 3.855, 21.532], [7.76, 2.102, 18.277], [8.852, 10.931, 17.855], [3.544, 7.619, 16.947], [2.907, 9.106, 23.538], [1.215, 2.086, 19.858], [0.1, 2.107, 23.481], [3.964, 2.27, 19.29], [1.179, 7.341, 17.962], [6.467, 2.102, 19.913], [-0.074, 3.806, 19.383], [2.579, 10.856, 21.726], [7.828, 10.857, 21.73], [5.348, 9.106, 23.491], [3.709, 10.666, 17.788], [6.863, 5.557, 16.133], [7.901, 9.89, 14.18], [5.855, 7.46, 15.734], [5.097, 0.616, 15.907], [7.099, 2.28, 12.912], [6.214, 3.51, 17.762], [3.316, 4.944, 16.424], [5.19, 4.022, 15.746], [6.286, 2.221, 14.962], [2.747, 4.902, 13.112], [9.287, 4.597, 14.078], [8.938, 7.527, 17.666], [1.374, 4.904, 15.257], [-0.105, 7.947, 15.626], [4.364, 9.132, 15.058]]}, "notes_on_the_results": {"known_limit": "Where our DFT code holds a lanthanide's 4f shell in the core, it uses pslibrary's PAW files with an added f projector. That projector was set by agreement with VASP, so a repeat in VASP isn't wholly independent. "}, "run_times": ["melt and quench of 2 cells with the learned potential PET-MAD, 64 runs (160 atoms): 2,062 to 4,887 s each on 4 vCPUs (AMD EPYC, Intel Xeon).", "r²SCAN relaxation in our DFT code, 120 runs (160 atoms): 135 to 909 s each on 16 vCPUs (AMD EPYC, Intel Xeon).", "HSE06 single point in our DFT code, 3 runs (160 atoms): 547 to 818 s each on 16 vCPUs (AMD EPYC)."]}